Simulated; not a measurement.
{"material": "amorphous SiO₂/largely crystalline HfO₂ with an oxide layer of 75% Po and 25% Lu", "family": "dipole layers between amorphous silica and largely crystalline hafnia", "design": {"dopant": "Lu", "codopant": "Po", "share": 75}, "added_cations_1e14_per_cm2": {"Lu": 1.81, "Po": 5.44}, "method": "Learned potentials made this structure. NEP89 quenched the two films, and PET-MAD relaxed them, and then, with every mass set to 25 u, melted the middle of the stack at 5000 K, held it at 3200 K for 4.5 ps, cooled it to 1400 K in 9 ps and then to 100 K, and relaxed it. r²SCAN at 500 eV (PAW, Γ point, dipole correction) then relaxed it for up to 12 steps, towards 0.12 eV/Å. Atoms tagged 0 stayed where the potentials put them, and those tagged 2 moved as one body. The undoped stacks' and crystalline oxides' values were calculated beforehand in the DFT code, with the same PAW files. A threshold shift is the vacuum step of a blank, which is the same stack with a layer of HfO₂, less this stack's.", "check_against_measurements": "This method missed its check: for six elements, differences between mean shifts were 0.32 V off, where 0.25 was allowed and predicting no change gives 0.44. That supports a large change's direction, and not its size. The other quantities are unchecked. No measured shift was compared for Lu. No measured shift was compared for Po.", "limits": "There is no silicon channel, gate metal or fixed charge, and the layer was put at the interface by hand. The potentials have no explicit long-range electrostatics. PET-MAD's energies favour large dipoles more than r²SCAN's do, so it probably exaggerates differences between layers. The slab's free faces can set its gap. The melt's height is fixed by an assumed volume for each oxide, which the added thickness mostly repeats.", "note": "This is one small glass. Its step scatters from glass to glass by 0.6 to 1.2 V, depending on the layer, so only the mean of many is a prediction. A state's shares are as the DFT code divides it among the atoms, and another division would give other shares.", "zero_of_the_shifts": "The blank only adds HfO₂ to HfO₂, which should shift nothing, yet its vacuum step lies 0.26 ± 0.05 V from that of the stack with no layer, for an unknown cause. So the zero of these shifts is unsure by about that much, and those from the blank were mostly more negative than the measured ones.", "threshold_shift_of_all_cells_V": {"mean": -0.796, "standard_error": 0.071, "cells": 125, "mean_from_the_stack_with_no_layer": -0.527}, "left_out_of_the_mean_because": "the gap was under 0.2 eV", "r2SCAN": {"vacuum_step_hafnia_less_silica_eV": -1.202, "slab_gap_eV": 0.044, "highest_filled_state_shares": {"O": 0.4, "Si": 0.02, "Hf": 0.02, "Po": 0.56, "Lu": 0.0}, "lowest_empty_state_shares": {"O": 0.44, "Si": 0.02, "Hf": 0.01, "Po": 0.53, "Lu": 0.0}, "threshold_shift_V": 0.286, "largest_force_left_eV_per_angstrom": 0.324, "dopants": {"Lu": {"effective_coordination_number": 5.15, "oxygen_bond_angstrom": 2.188, "share_of_its_oxygens_on_Si": 0.5, "share_of_its_oxygens_on_Hf": 0.6}, "Po": {"effective_coordination_number": 3.91, "oxygen_bond_angstrom": 2.137, "share_of_its_oxygens_on_Si": 0.29, "share_of_its_oxygens_on_Hf": 0.62}}, "Si_O_Si_bridges": 41, "oxygens_on_one_Si": 14, "O_O_bonds": 1}, "structure_from_the_learned_potentials": {"cell_angstrom": [10.5, 10.5, 30.0], "elements": "O O O O O O O O O O Si O O Si O Si O Si Si Si O O Si O Si Si O O O O O O O O O Si Si Si Si O O O O Si Si Si Si O O O O O O Si O Si Si Si O Si Si O O O Si O O O O O O O O O Hf O O Hf O O O O Hf Hf O Hf Hf O O O O O O O Hf Hf Hf O O O Hf O O O O Hf O O O O O Hf Hf O O O O Hf O O O Hf Hf O O Hf Hf O O O Hf O Hf O O Hf Hf O Hf O Hf O O O O Po O Po O O Po Po O O Po Po O O O O O O O O O Lu Lu", "tags": "11111101011001100110110011000111111010000000110010101101010001010100000021221212222211112112111112211221111222121222221121212211222221111121221111111111111111111111111", "positions_angstrom": [[8.484, 2.381, 15.426], [6.439, 3.611, 14.202], [9.44, 9.742, 11.005], [1.201, 0.478, 10.284], [9.923, 4.902, 11.096], [1.164, 3.035, 15.157], [4.453, 9.65, 6.97], [4.672, 2.145, 18.613], [8.537, 1.467, 6.521], [8.753, 7.159, 10.901], [3.47, 1.796, 12.828], [7.376, 3.233, 5.208], [0.946, 4.693, 7.21], [4.936, 3.508, 14.833], [2.533, 0.786, 13.704], [6.876, 3.673, 9.132], [5.668, 2.308, 6.733], [6.046, 0.092, 12.318], [1.463, 2.076, 10.521], [7.638, 4.477, 6.249], [7.496, 4.782, 10.152], [6.953, 2.133, 9.662], [7.037, 1.801, 5.993], [3.736, 7.984, 9.029], [10.334, 3.934, 12.282], [10.333, 10.251, 9.75], [4.227, 7.091, 6.622], [0.634, 2.072, 6.802], [2.06, 8.692, 7.103], [5.271, 8.868, 16.327], [3.827, 3.22, 13.61], [3.516, 5.779, 10.176], [1.765, 2.472, 17.608], [0.298, 2.55, 11.566], [8.195, 5.144, 15.282], [10.15, 5.696, 7.234], [9.523, 8.291, 11.803], [1.544, 3.213, 7.539], [5.978, 0.838, 9.38], [6.539, 0.26, 5.616], [0.088, 8.867, 8.936], [5.784, 6.479, 8.599], [7.687, 3.846, 7.747], [4.573, 2.698, 7.859], [5.029, 7.73, 12.468], [4.694, 6.878, 9.725], [0.469, 8.68, 7.354], [9.09, 5.178, 6.108], [5.569, 7.347, 10.994], [5.279, 3.87, 8.774], [3.886, 4.975, 11.327], [10.352, 9.984, 6.578], [2.855, 2.158, 11.377], [5.703, 2.18, 17.361], [9.738, 0.863, 8.708], [8.043, 3.696, 14.539], [5.798, 6.813, 6.991], [8.87, 5.69, 10.199], [4.536, 1.378, 8.815], [9.944, 0.983, 7.108], [3.575, 8.362, 7.44], [5.604, 9.159, 12.951], [6.461, 5.6, 6.162], [4.883, 2.344, 15.957], [6.073, 9.755, 6.833], [5.94, 10.456, 10.718], [9.519, 5.755, 8.727], [6.605, 8.215, 6.681], [3.15, 3.108, 7.198], [6.627, 10.364, 8.249], [1.504, 2.949, 9.127], [10.481, 7.232, 6.836], [4.67, 1.328, 22.974], [6.863, 3.321, 17.514], [1.168, 8.049, 24.364], [1.165, 9.303, 22.781], [3.374, 7.745, 12.288], [6.416, 5.464, 23.264], [4.692, 7.247, 20.372], [1.17, 6.577, 22.976], [6.416, 4.09, 24.734], [8.164, 9.305, 22.781], [9.917, 5.466, 23.264], [4.669, 2.797, 24.366], [10.183, 8.374, 19.54], [1.123, 9.422, 20.668], [0.977, 3.944, 20.618], [9.824, 10.407, 21.192], [8.167, 6.58, 22.974], [1.179, 8.417, 17.034], [2.968, 10.455, 21.035], [1.17, 4.052, 22.784], [4.691, 4.911, 19.154], [4.01, 9.855, 18.715], [1.334, 1.137, 15.501], [10.224, 9.432, 17.81], [3.142, 8.835, 16.888], [2.919, 1.65, 24.792], [2.917, 4.091, 24.742], [10.163, 0.68, 16.634], [2.846, 1.103, 18.825], [9.912, 1.651, 24.791], [2.919, 6.901, 24.792], [4.249, 4.82, 15.472], [6.67, 5.552, 21.104], [6.162, 6.289, 19.32], [8.077, 5.37, 19.0], [6.417, 9.341, 24.739], [8.168, 1.333, 22.965], [4.667, 6.58, 22.972], [2.714, 2.582, 20.296], [9.915, 0.215, 23.265], [4.578, 3.517, 20.589], [6.416, 6.898, 24.791], [9.917, 6.901, 24.79], [4.673, 9.304, 22.779], [4.664, 4.052, 22.783], [2.917, 0.215, 23.264], [8.394, 10.248, 18.764], [3.695, 6.968, 17.627], [1.166, 1.328, 22.981], [4.645, 9.228, 20.549], [4.669, 8.049, 24.364], [6.647, 0.842, 17.191], [2.918, 9.342, 24.733], [8.167, 2.799, 24.36], [6.829, 9.334, 17.43], [6.366, 10.225, 21.078], [8.167, 4.057, 22.778], [6.422, 1.648, 24.788], [8.166, 8.049, 24.365], [9.916, 4.093, 24.735], [6.42, 0.212, 23.263], [2.912, 5.068, 21.134], [1.106, 0.059, 18.985], [3.029, 6.316, 19.473], [8.202, 4.06, 20.675], [4.939, 1.173, 12.74], [1.167, 2.801, 24.368], [6.489, 2.973, 20.619], [2.918, 5.463, 23.268], [9.912, 9.342, 24.736], [1.478, 5.017, 18.93], [7.477, 0.573, 12.906], [9.965, 5.198, 21.202], [8.737, 2.206, 17.519], [0.238, 10.317, 14.187], [1.488, 4.267, 16.802], [2.715, 0.341, 16.683], [6.692, 6.538, 17.171], [8.7, 6.008, 17.078], [8.674, 10.146, 14.37], [6.448, 8.377, 19.123], [9.906, 4.107, 17.18], [8.254, 9.174, 20.556], [2.964, 5.597, 13.101], [3.017, 8.106, 15.004], [5.267, 6.609, 13.595], [0.524, 8.014, 12.29], [2.288, 7.933, 20.238], [9.806, 2.958, 19.988], [8.578, 8.7, 16.61], [8.612, 8.498, 13.188], [9.049, 3.688, 13.26], [1.111, 4.653, 12.997], [1.981, 9.05, 13.378], [5.034, 6.784, 15.74]]}, "structure_after_r2SCAN": {"cell_angstrom": [10.5, 10.5, 30.0], "elements": "O O O O O O O O O O Si O O Si O Si O Si Si Si O O Si O Si Si O O O O O O O O O Si Si Si Si O O O O Si Si Si Si O O O O O O Si O Si Si Si O Si Si O O O Si O O O O O O O O O Hf O O Hf O O O O Hf Hf O Hf Hf O O O O O O O Hf Hf Hf O O O Hf O O O O Hf O O O O O Hf Hf O O O O Hf O O O Hf Hf O O Hf Hf O O O Hf O Hf O O Hf Hf O Hf O Hf O O O O Po O Po O O Po Po O O Po Po O O O O O O O O O Lu Lu", "tags": "11111101011001100110110011000111111010000000110010101101010001010100000021221212222211112112111112211221111222121222221121212211222221111121221111111111111111111111111", "positions_angstrom": [[8.216, 2.341, 15.472], [6.193, 3.62, 14.31], [9.402, 9.774, 10.979], [1.166, 0.488, 10.291], [9.822, 5.018, 11.209], [0.799, 2.83, 15.188], [4.453, 9.65, 6.97], [4.446, 1.994, 18.701], [8.537, 1.467, 6.521], [8.651, 7.226, 10.801], [3.182, 1.736, 12.863], [7.376, 3.233, 5.208], [0.946, 4.693, 7.21], [4.693, 3.418, 14.928], [2.185, 0.741, 13.69], [6.876, 3.673, 9.132], [5.668, 2.308, 6.733], [5.796, 0.022, 12.288], [1.293, 2.106, 10.515], [7.638, 4.477, 6.249], [7.479, 4.789, 10.138], [6.956, 2.131, 9.654], [7.037, 1.801, 5.993], [3.736, 7.984, 9.029], [10.064, 3.848, 12.277], [10.316, 10.248, 9.746], [4.227, 7.091, 6.622], [0.634, 2.072, 6.802], [2.06, 8.692, 7.103], [5.081, 8.692, 16.337], [3.659, 3.011, 13.73], [3.421, 5.749, 10.028], [1.613, 2.345, 17.614], [-0.017, 2.546, 11.385], [8.139, 5.079, 15.232], [10.15, 5.696, 7.234], [9.395, 8.318, 11.774], [1.544, 3.213, 7.539], [5.978, 0.838, 9.38], [6.539, 0.26, 5.616], [0.088, 8.867, 8.936], [5.784, 6.479, 8.599], [7.687, 3.846, 7.747], [4.573, 2.698, 7.859], [4.916, 7.643, 12.467], [4.656, 6.836, 9.702], [0.469, 8.68, 7.354], [9.09, 5.178, 6.108], [5.485, 7.217, 11.011], [5.279, 3.87, 8.774], [3.605, 4.909, 11.2], [10.352, 9.984, 6.578], [2.568, 2.3, 11.486], [5.529, 2.065, 17.473], [9.738, 0.863, 8.708], [7.816, 3.633, 14.54], [5.798, 6.813, 6.991], [8.824, 5.733, 10.189], [4.536, 1.378, 8.815], [9.944, 0.983, 7.108], [3.575, 8.362, 7.44], [5.552, 9.051, 12.913], [6.461, 5.6, 6.162], [4.723, 2.27, 16.076], [6.073, 9.755, 6.833], [5.904, 10.415, 10.68], [9.519, 5.755, 8.727], [6.605, 8.215, 6.681], [3.15, 3.108, 7.198], [6.627, 10.364, 8.249], [1.504, 2.949, 9.127], [10.481, 7.232, 6.836], [4.375, 1.137, 22.936], [6.69, 3.186, 17.732], [0.873, 7.858, 24.326], [0.87, 9.112, 22.743], [3.287, 7.798, 12.242], [6.122, 5.273, 23.226], [4.47, 7.1, 20.333], [0.875, 6.386, 22.938], [6.121, 3.899, 24.696], [7.869, 9.114, 22.743], [9.622, 5.275, 23.226], [4.374, 2.606, 24.328], [9.919, 8.232, 19.528], [0.838, 9.266, 20.634], [0.708, 3.801, 20.536], [9.551, 10.278, 21.168], [7.872, 6.389, 22.936], [1.074, 8.142, 17.263], [2.687, 10.327, 21.024], [0.876, 3.86, 22.746], [4.375, 4.748, 19.137], [3.772, 9.699, 18.734], [1.147, 0.92, 15.564], [10.048, 9.244, 17.74], [2.98, 8.672, 16.915], [2.624, 1.459, 24.754], [2.622, 3.9, 24.704], [9.944, 0.592, 16.73], [2.617, 0.956, 18.851], [9.618, 1.46, 24.753], [2.624, 6.71, 24.754], [3.96, 4.682, 15.602], [6.335, 5.373, 21.044], [5.862, 6.131, 19.2], [7.823, 5.343, 19.01], [6.122, 9.15, 24.701], [7.873, 1.142, 22.928], [4.373, 6.388, 22.934], [2.415, 2.446, 20.306], [9.62, 0.024, 23.227], [4.317, 3.368, 20.566], [6.121, 6.708, 24.753], [9.622, 6.71, 24.752], [4.378, 9.113, 22.741], [4.37, 3.861, 22.745], [2.622, 0.024, 23.226], [8.211, 10.143, 18.719], [3.561, 6.838, 17.693], [0.872, 1.137, 22.943], [4.334, 9.052, 20.555], [4.374, 7.858, 24.326], [6.384, 0.695, 17.262], [2.623, 9.151, 24.695], [7.872, 2.608, 24.322], [6.661, 9.222, 17.34], [6.079, 10.042, 21.029], [7.872, 3.866, 22.74], [6.127, 1.457, 24.751], [7.872, 7.858, 24.327], [9.621, 3.902, 24.697], [6.125, 0.021, 23.225], [2.602, 4.93, 21.109], [0.866, -0.075, 18.985], [2.748, 6.184, 19.451], [7.879, 3.948, 20.61], [4.463, 0.858, 12.549], [0.872, 2.61, 24.33], [6.215, 2.797, 20.656], [2.623, 5.272, 23.231], [9.617, 9.151, 24.698], [1.219, 4.897, 18.891], [7.036, 0.739, 12.988], [9.676, 4.996, 21.175], [8.601, 2.128, 17.554], [0.34, 9.746, 14.763], [1.233, 4.068, 16.733], [2.549, 0.177, 16.736], [6.419, 6.28, 17.079], [8.431, 5.958, 17.057], [8.556, 10.38, 14.15], [6.296, 8.201, 19.016], [9.715, 3.939, 17.219], [7.984, 9.076, 20.47], [2.458, 5.705, 12.751], [2.868, 7.93, 15.025], [5.15, 6.519, 13.568], [0.401, 7.959, 12.256], [2.094, 7.807, 20.322], [9.486, 2.851, 19.823], [8.417, 8.271, 16.81], [8.473, 8.607, 13.092], [8.751, 3.555, 13.196], [0.864, 4.402, 13.094], [1.83, 9.006, 13.435], [4.763, 6.629, 15.617]]}, "run_times": ["melt and quench of 2 cells with the learned potential PET-MAD, 64 runs (167 atoms): 2,198 to 5,566 s each on 4 vCPUs (AMD EPYC, Intel Xeon).", "r²SCAN relaxation, 126 runs (167 atoms): 464 to 2,508 s each on 16 vCPUs (AMD EPYC, Intel Xeon).", "HSE06 single point, 4 runs (167 atoms): 649 to 1,400 s each on 16 vCPUs (AMD EPYC, Intel Xeon)."]}